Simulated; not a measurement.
{"formula": "Fe3Si2O8", "space_group": "P2_1/c", "property": "lattice thermal conductivity", "of": {"temperature_K": 600}, "method": {"name": "the phonons' Boltzmann equation with three-phonon, four-phonon and isotope scattering but none by spins, and wave-like tunnelling between branches, on forces from r²SCAN+U", "program": "The DFT code, phono3py 4.13 and FourPhonon 1.3, with our own scripts for the force constants", "known_error": "In our test of r²SCAN near 300 K on 44 crystals that are bonded in three dimensions, it lay typically 13% above single crystals' measured values and 50% above polycrystals', and one in ten was off by a factor of 2. None of those was a metal or a magnet, or held hydrogen."}, "notes": ["The crystal is taken as perfectly ordered, and any mixing of its elements on one kind of site, as in a solid solution, would usually lower the conductivity, and greatly if their masses differ widely.", "The conductivity is a mean over directions, for the perfect lattice as it is at 0 K, whether or not that survives to this temperature.", "The force constants were fitted to the forces in 70 randomly displaced supercells, with Born charges found by perturbation theory with PBEsol+U, on the crystal as relaxed in that, with a U of 3.5 eV on Fe.", "The forces are those of the antiferromagnetic state that was calculated, at 0 K. Heat that the spins carry is left out, and so is their scattering of phonons. That scattering would lower the lattice's part, above all where the spins are disordered. In our test at 300 K, MnF₂, MnO and MnTe, and NiO and Fe₂O₃ with a U, came out at 0.7 to 1.4 times their measured conductivities, but Cr₂O₃ at 3.4 times.", "The strongest bonds set the cubic forces' share, which says little of a loosely held atom.", "The carriers' medians are weighted by the heat that each mode carries, and that of the free path needn't be the product of the other two. These medians follow whichever modes still carry the heat, so more scattering can raise them.", "Branches are counted from the lowest at each wavevector.", "The phonons' mesh has 189 wavevectors, and a listed mode's share of the heat is that of all its equivalent wavevectors together. The modes nearest Γ also stand for the longer waves that the mesh misses, so their shares, and those of the lowest frequencies, depend on the mesh.", "Tunnelling between branches is in the conductivity, and is left out of the shares of the heat and of the medians.", "An element's sites are numbered in the order in which the structure lists them.", "The heat capacity and the diffusivity too are the vibrations' alone.", "Wavevectors q are in the reciprocal axes of the conventional cell.", "The remaining notes are on the crystal's structure and ground state.", "In our tests on oxides, the gap in r²SCAN with a U missed measured ones by 0.5 eV on average, and was about as often too wide as too narrow.", "r²SCAN+U can choose the wrong magnetic order, or give one to a crystal that really has none."], "structure": {"cell": {"a": 5.808, "b": 4.834, "c": 10.199, "beta": 91.19}, "sites": [["Fe", "2a", 0, 0, 0], ["Fe", "4e", 0.2599, 0.0015, 0.7267], ["Si", "4e", 0.249, 0.5561, 0.9035], ["O", "4e", 0.0296, 0.7216, 0.8296], ["O", "4e", 0.2357, 0.2241, 0.8938], ["O", "4e", 0.2408, 0.6695, 0.0531], ["O", "4e", 0.4556, 0.695, 0.8183]], "relaxed_in": "r²SCAN+U (U = 2.5 eV on Fe)", "starting_structure": "a calculated one from the Materials Project"}, "values": {"conductivity_W_per_m_K": 3.7, "conductivity_by_axis_W_per_m_K": {"a": 3.6, "b": 4.0, "c": 3.5}, "principal_conductivities_W_per_m_K": [3.0, 4.0, 4.1], "isotopically_pure_conductivity_W_per_m_K": 3.7, "conductivity_in_100_nm_grains_W_per_m_K": 3.1, "conductivity_by_axis_within_one_100_nm_grain_W_per_m_K": {"a": 2.9, "b": 3.3, "c": 3.0}, "frequency_below_which_heat_is_carried_in_100_nm_grains_cm-1": {"50%": 86, "90%": 235}, "percent_of_heat_by_the_lowest_three_branches_in_100_nm_grains": 64, "lattice_thermal_diffusivity_mm2_per_s": 1.1, "isochoric_heat_capacity_MJ_per_m3_K": 3.35, "heat_carriers": {"median_free_path_nm": 18, "median_speed_km_per_s": 3.7, "median_lifetime_ps": 4.4, "percent_of_heat_capacity_that_carries_half_the_heat": 0.56}, "frequency_below_which_heat_is_carried_cm-1": {"50%": 76, "90%": 202}, "percent_of_heat_by_frequency_cm-1": {"0 to 50": 20, "50 to 100": 46, "100 to 150": 18, "150 to 200": 6, "200 to 250": 3, "250 to 300": 2, "300 to 350": 1, "over 350": 4}, "percent_of_heat_by_branch": {"1": 23, "2": 31, "3": 17, "4": 5, "5": 6, "6": 2, "7 to 78": 17}, "modes_that_carry_the_most_heat": [{"branch": 3, "at": "q = (0, 1/9, 0)", "equivalent_wavevectors": 2, "frequency_cm-1": 59, "speed_km_per_s": 7.5, "lifetime_ps": 11, "percent_of_heat": 4.7}, {"branch": 2, "at": "q = (1/7, 1/9, 0)", "equivalent_wavevectors": 4, "frequency_cm-1": 50, "speed_km_per_s": 4.3, "lifetime_ps": 17, "percent_of_heat": 4.5}, {"branch": 2, "at": "q = (0, 1/9, 1/3)", "equivalent_wavevectors": 4, "frequency_cm-1": 57, "speed_km_per_s": 4.1, "lifetime_ps": 13, "percent_of_heat": 4.0}, {"branch": 3, "at": "q = (1/7, 0, 0)", "equivalent_wavevectors": 2, "frequency_cm-1": 58, "speed_km_per_s": 7.0, "lifetime_ps": 8.3, "percent_of_heat": 3.4}, {"branch": 2, "at": "q = (1/7, 0, 0)", "equivalent_wavevectors": 2, "frequency_cm-1": 33, "speed_km_per_s": 4.0, "lifetime_ps": 25, "percent_of_heat": 3.4}, {"branch": 1, "at": "q = (1/7, 1/9, 0)", "equivalent_wavevectors": 4, "frequency_cm-1": 45, "speed_km_per_s": 3.9, "lifetime_ps": 12, "percent_of_heat": 2.6}, {"branch": 1, "at": "q = (0, 0, 1/3)", "equivalent_wavevectors": 2, "frequency_cm-1": 44, "speed_km_per_s": 4.0, "lifetime_ps": 12, "percent_of_heat": 2.4}, {"branch": 3, "at": "q = (1/7, 1/9, 0)", "equivalent_wavevectors": 4, "frequency_cm-1": 77, "speed_km_per_s": 6.7, "lifetime_ps": 3.5, "percent_of_heat": 2.3}], "heat_capacity_weighted_anharmonic_linewidth_percent_of_frequency": 3.8, "cubic_forces_at_classical_thermal_displacements_percent_of_harmonic": 20, "four_phonon_percent_of_heat_carrying_phonons_scattering": 8, "tunnelling_percent_of_conductivity": 20}, "ground_state": {"method": "r²SCAN+U", "program": "dft", "energy_above_hull_meV_per_atom": 44, "magnetic_order": "antiferromagnetic"}, "notes_on_the_results": {"notes": ["The direction of the lowest principal value lies 44° from the normal to a and b.", "The conductivity would be 7% higher without four-phonon scattering, and unchanged in the relaxation-time approximation.", "Our own correction for the longest sound waves, which phono3py's mesh samples poorly, gives 14% of the conductivity.", "The grains' walls are taken to scatter every phonon. The conductivity in grains includes 0.75 W/(m K) of tunnelling, which was calculated again with the walls' scattering added to the modes' widths. The values by axis within one grain include tunnelling.", "Tunnelling isn't calculated again for the mean values without four-phonon scattering and with one isotope of each element, but is held at 0.75 W/(m K).", "By the fitted force constants, the lowest optical mode at Γ is 112 cm⁻¹, moving the atoms mostly along a, with 72% of its kinetic energy on Fe (62% on Fe1) and 19% on O; and the lowest mode of the waves that double the cell, at q = (0, 0, 1/2), is 64 cm⁻¹, with 53% of its kinetic energy on Fe (36% on Fe2 and 17% on Fe1), 32% on O and 15% on Si. A mode can be low because its atoms are heavy, so these shares needn't show which atom is held most loosely.", "A separate calculation of its harmonic spectrum, by frozen waves, found no imaginary mode at its own wavevectors."]}, "run_times": {"this_property": ["Drawing of randomly displaced supercells: 4 s on 4 vCPUs (Intel Xeon).", "r²SCAN+U single point, 74 runs (spin-polarised): from 36 s (78 atoms, 8 k-points) to 6.5 min (130 atoms, 12 k-points) on 16 vCPUs (AMD EPYC), summing to 2.7 h.", "PBEsol+U single point, 3 runs (26 atoms, spin-polarised): from 14 s (36 k-points) to 33 s (128 k-points) on 16 vCPUs (AMD EPYC), summing to 62 s.", "PBEsol+U search for the lowest filling of the orbitals (26 atoms, 8 k-points, spin-polarised, light settings): 97 s on 4 vCPUs (AMD EPYC).", "PBEsol+U relaxation (26 atoms, 36 k-points, spin-polarised, 6 steps): 27 s on 16 vCPUs (AMD EPYC).", "PBEsol+U single point with band energies, 2 runs (26 atoms, 128 k-points, spin-polarised): 31 s (bands at 68 k-points) and 56 s (bands at 141 k-points) on 16 vCPUs (AMD EPYC).", "PBEsol+U DFPT permittivity and Born charges with their ground state (26 atoms, 80 k-points, further k-points of its own for the field's response, spin-polarised): 7.0 min on 16 vCPUs (AMD EPYC).", "phono3py and FourPhonon, phonon Boltzmann transport with three-phonon scattering and randomly sampled four-phonon processes, after a fit of force constants to given forces (26 atoms, 189 three-phonon q-points): 6.2 min on 16 vCPUs (Intel Xeon).", "Together these used 48 vCPU-hours."]}}